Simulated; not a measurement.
{"formula": "TbTmS4", "space_group": "Cm", "property": "refractive index and optical absorption", "method": {"name": "r²SCAN by independent particles, moved to HSE06's gap, without excitons, local fields, phonons or spin–orbit coupling", "program": "our DFT code", "known_error": "We have no test with 4f electrons held in the core, and in our tests on 54 other crystals with direct gaps over 1.2 eV, it missed the refractive index measured below the gap by 3% on average."}, "notes": ["The onsets share the error of HSE06's gap. In our tests on six semiconductors with 4f electrons in the core, HSE06's gap was narrower than the measured one, mostly an edge of absorption, by 0.35 eV on average and by up to 0.6.", "Coordinates of k are in the reciprocal axes of the conventional cell.", "The remaining notes are on the crystal's structure and ground state.", "Tb and Tm are calculated as trivalent, with their 4f electrons held in the core, so those moments and levels are left out. Their PAW files are pslibrary's, regenerated with an added f projector that was set by agreement with VASP.", "Tm's empty 4f level may really lie below the conduction band, and narrow the gap.", "The gap in r²SCAN is usually too narrow, unless a real 4f level lies inside it."], "structure": {"cell": {"a": 8.799, "b": 4.243, "c": 7.279, "beta": 95.54}, "sites": [["Tb", "2a", 0, 0, 0], ["Tm", "2a", 0.3555, 0, 0.4425], ["S", "2a", 0.0414, 0, 0.3781], ["S", "2a", 0.3135, 0, 0.0715], ["S", "2a", 0.5691, 0, 0.7611], ["S", "2a", 0.7851, 0, 0.6713]], "relaxed_in": "r²SCAN", "starting_structure": "a calculated one from the Open Quantum Materials Database"}, "values": {"refractive_index_at_long_wavelengths": 2.46, "electronic_permittivity": 6.08, "refractive_index_at_589_nm": 2.6, "refractive_index_at_589_nm_by_polarisation": {"along b": 2.43, "at 29° from c": 2.49, "at 24° from a": 2.87}, "birefringence_at_long_wavelengths": 0.357, "birefringence_at_589_nm": 0.434, "abbe_number": 13, "onset_of_direct_absorption_at_1_per_μm_eV": 3.19, "onset_above_band_gap_eV": 0.37, "onset_of_direct_absorption_at_10_per_μm_eV": 3.57, "direct_absorption_at_589_nm_per_μm": 0, "efficiency_of_an_ideal_solar_cell_0.5_μm_thick_by_direct_absorption_percent": 2.7}, "ground_state": {"method": "r²SCAN", "program": "our DFT code", "energy_above_hull_meV_per_atom": 8, "magnetic_order_without_4f_moments": "none"}, "notes_on_the_results": {"notes": ["Every transition is moved up by 0.66 eV, which makes the least direct gap 3.08 eV, as in HSE06. The band gap in HSE06 is 2.82 eV, and without phonons nothing is absorbed between the two.", "The transition across r²SCAN's least direct gap, at a point near k = (0.9, 0.04, 0.21), is weak: its Kane energy 2|p|²/m is 0.16 eV, as a mean over polarisations. The first transition at that point whose mean Kane energy is 1 eV or more lies 1.64 eV higher.", "Some polarisation reaches 1 per μm at 3.10 eV, and at 3.24 eV all of them do, a spread of 0.15 eV. The first polarisation lies at 41° from a and the last along b, 90° apart.", "Up to 10 eV, the mean ε₂, smoothed by 0.1 eV, has a peak of 10 at 6.7 eV.", "Sunlight (AM1.5G) offers 3.0 mA/cm² above the band gap of 2.82 eV, of which a film 500 nm thick on a mirror, with no reflection at its front, absorbs 1.2 by direct transitions. With only the radiative loss of a perfect absorber with that gap, a film's efficiency would be 2.7%.", "Local fields, which are strong in a molecule or a molecular ion, would lower the index most along its bonds, and can halve the birefringence. The 4f electrons of Tb and Tm are held in the core, so every transition from or to them is missing, and the real crystal can absorb light below these onsets."]}, "run_times": {"this_property": ["Our DFT code, HSE06 single point with band energies (6 atoms, 72 k-points, bands at 8 k-points): 1.9 min on 16 vCPUs (Intel Xeon).", "Our DFT code, r²SCAN single point with independent-particle optics (6 atoms, 128 k-points, 64-point k-mesh for the optics, 59 bands, k·p interpolation between the k-points): 80 s on 4 vCPUs (AMD EPYC).", "Our DFT code, r²SCAN single point with independent-particle optics (6 atoms, 128 k-points, 1 k-point for the optics, 21 empty bands): 19 s on 4 vCPUs (AMD EPYC).", "Together these used 37 vCPU-minutes."]}}